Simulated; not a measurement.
{"formula": "Cs2PdC2", "space_group": "P-3m1", "property": "band gap under pressure", "method": {"name": "r²SCAN, from cells of slightly less and more volume with the shape and atoms relaxed, at 0 K", "program": "dft", "known_error": "In our tests of r²SCAN on nine mostly stiff crystals without moments, the gap's dE/d ln V was on average 1.0 eV from the measured one and its dE/dP 7 meV per GPa, though a soft crystal's error per GPa can be many times that."}, "notes": ["The remaining notes are on the crystal's structure and ground state.", "In an intermetallic compound, boride, carbide or silicide of a transition metal, the gap in r²SCAN can be too wide as well as too narrow."], "caution": "Some of these results are doubtful; see the notes after them.", "values": {"gap_slope_with_pressure_meV_per_GPa": 2.0, "gap_slope_with_log_volume_eV": -0.05, "least_direct_gap_slope_with_log_volume_eV": null, "hydrostatic_bulk_modulus_GPa": 24.6}, "structure": {"cell": {"a": 5.678, "c": 5.279}, "sites": [["Cs", "2d", "1/3", "2/3", 0.2758], ["Pd", "1a", 0, 0, 0], ["C", "2c", 0, 0, 0.3804]], "relaxed_in": "r²SCAN", "starting_structure": "a measured one from the Crystallography Open Database"}, "ground_state": {"method": "r²SCAN", "program": "dft", "energy_above_hull_meV_per_atom": 0, "band_gap_eV": 1.89, "magnetic_order": "none"}, "notes_on_the_results": {"notes": ["With 2% less and more volume (steps of 0.02 in ln V), and the shape and atoms relaxed, the pressure changes by +0.51 and −0.47 GPa, which is a bulk modulus of 24.6 GPa. Each 1% of volume changes a by 0.46% and c by 0.08%.", "The r²SCAN gap changes by +1 meV when squeezed and by −1 meV when stretched, so dE/d ln V is −0.05 eV and dE/dP is 2.0 meV per GPa.", "The least direct gap changes by +25 meV when squeezed and by −36 meV when stretched. Those make no single slope. The squeezed side alone gives a dE/d ln V of −1.27 eV and the stretched side −1.79, and neither counts as a result.", "A slope of under 1 eV in the volume is within the method's error, so even its sign is unsure."]}, "run_times": {"this_property": ["r²SCAN relaxation in a fixed cell, 5 runs (5 atoms, 336 k-points): from 9 s (2 steps) to 18 s (4 steps) on 4 vCPUs (AMD EPYC), summing to 73 s.", "r²SCAN single point with band energies, 3 runs (5 atoms, 80 k-points): from 9 s to 11 s (both of those: bands at 52 k-points) on 4 vCPUs (AMD EPYC), summing to 30 s.", "Together these used 6.9 vCPU-minutes."]}}